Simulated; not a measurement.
{"formula": "Nb3SeI3Br4", "space_group": "P3m1", "property": "one free layer's structure and bands, and the energy to peel it off the crystal", "method": {"name": "r²SCAN+rVV10, with HSE06 for the gap that is marked so", "program": "dft", "known_error": "In our tests its exfoliation energies lay within the wide scatter of measurements for three crystals and 35% under the one measurement for a fourth, the gaps of 11 monolayers were on average a fifth narrower than tunnelling spectra give on a substrate (which itself narrows them), and the ionisation energies of three dichalcogenides were within 0.15 eV of the usual values on a substrate, so that with the narrow gaps their affinities came out 0.4 to 0.6 eV too large, while wide-gap BN's ionisation energy was 1.5 eV too small. Those tests were all without HSE06."}, "notes": ["A layer's two faces differ, and the crystal's layers all point one way, so the free layer's energy includes that of the field across it, which the crystal lacks.", "The layer is polar, so its ionisation energies and affinities are for its lower face and then its upper one, by the heights in its structure.", "The layer's other figures leave out spin–orbit coupling.", "The shortest contact between the crystal's layers is Se–Br.", "The layer was relaxed with about 14 Å of vacuum between its images, keeping its symmetry, and wasn't tested for distortions or unstable vibrations. Its cell is converged to about 0.3% by its stress, with any steps made between relaxations in fixed cells.", "The space group and the ground state are the bulk crystal's, as are the sizes of the errors in the later notes, though their warnings about the method hold for the layer too."], "caution": "Some of these results are doubtful; see the notes after them.", "values": {"exfoliation_energy_meV_per_Å2": 16.6, "exfoliation_energy_meV_per_atom": 71, "layer_band_gap_eV": 1.0, "layer_gap_is_direct": null, "layer_least_direct_gap_eV": 1.02, "layer_least_direct_gap_at": "M", "layer_band_gap_hse06_eV": 1.61, "layer_band_gap_with_spin_orbit_eV": 0.95, "layer_ionisation_energy_eV": [5.33, 5.72], "layer_electron_affinity_eV": [4.33, 4.72], "layer_step_in_vacuum_level_eV": 0.39, "layer_magnetic_order": "none", "layer_thickness_between_outermost_nuclei_Å": 3.56, "layer_strain_when_freed_percent": 0.0, "layer_spacing_in_the_crystal_Å": 6.59, "shortest_contact_between_layers_Å": 3.72}, "structure": {"free_layer": {"layer_group_in_its_standard_setting": "p3m1", "cell": {"a": 7.386, "b": 7.386, "gamma": 120.0}, "columns": ["element", "x", "y", "height_Å"], "atoms": [["Nb", 0.2639, 0.132, -0.093], ["Nb", 0.868, 0.132, -0.093], ["Nb", 0.868, 0.7361, -0.093], ["Se", 0.0, 0.0, 1.779], ["I", 0.0051, 0.5026, 1.501], ["I", 0.4974, 0.5026, 1.501], ["I", 0.4974, 0.9949, 1.501], ["Br", 0.1662, 0.3324, -1.779], ["Br", 0.1662, 0.8338, -1.779], ["Br", 0.6676, 0.8338, -1.779], ["Br", 0.6667, 0.3333, -1.43]], "relaxed_in": "r²SCAN+rVV10"}, "bulk_crystal": {"cell": {"a": 7.386, "c": 6.589}, "sites": [["Nb", "3d", 0.1319, 0.8681, 0], ["Se", "1a", 0, 0, 0.2837], ["I", "3d", 0.5023, 0.4977, 0.2424], ["Br", "1b", "1/3", "2/3", 0.7967], ["Br", "3d", 0.8334, 0.1666, 0.746]], "relaxed_in": "r²SCAN+rVV10", "starting_structure": "a calculated one, made by putting other elements into a structure from the Materials Project or the Crystallography Open Database and relaxing it with the learned potential PET-OMat"}}, "ground_state": {"method": "r²SCAN+rVV10", "program": "dft", "energy_above_hull_meV_per_atom": 14, "magnetic_order": "none"}, "notes_on_the_results": {"notes": ["The layer's gap comes out indirect, with its valence top at a point 0.5 of the way from Γ to K and its conduction bottom at M, but by under 0.1 eV, too little for the method to settle.", "In HSE06, by the DFT code, at the same positions and without spin–orbit coupling or a dipole correction, the layer's gap is 1.61 eV, direct or nearly so. The crystal's gap in HSE06 is 1.48 eV.", "In the DFT code's r²SCAN+rVV10, with no dipole correction, the layer's gap is 0.95 eV with spin–orbit coupling and 1.00 eV without.", "The remaining notes are on the crystal's structure and ground state.", "At its size, the gap in r²SCAN+rVV10 is typically 20 to 40% too narrow, by our tests, and can be under half the real one."]}, "run_times": {"this_property": ["r²SCAN+rVV10 single point, 6 runs (11 atoms): from 14 s (9 k-points, cell with vacuum) to 45 s (150 k-points) on 4 vCPUs (Intel Xeon), summing to 2.5 min.", "r²SCAN+rVV10 single point, 3 runs (11 atoms, 150 k-points): 7 to 21 s each on 16 vCPUs, summing to 39 s.", "r²SCAN+rVV10 relaxation in a fixed cell, 2 runs (11 atoms, 25 k-points, cell with vacuum, 5 steps): 18 s each on 16 vCPUs (Intel Xeon).", "r²SCAN+rVV10 single point with band energies, 2 runs (11 atoms, 9 k-points, bands at 15 k-points, cell with vacuum): 35 s each on 4 vCPUs (Intel Xeon).", "r²SCAN+rVV10 single point with band energies, 2 runs (11 atoms, 9 k-points, cell with vacuum): 8 s (bands at 21 k-points) and 11 s (bands at 24 k-points) on 16 vCPUs (AMD EPYC).", "HSE06 single point with band energies (11 atoms, 36 k-points, bands at 1 k-point, cell with vacuum): 73 s on 32 vCPUs (Intel Xeon).", "HSE06 single point with band energies (11 atoms, 4×4×4 k-mesh, bands at 4 k-points): 42 s on 16 vCPUs (AMD EPYC).", "r²SCAN+rVV10+SOC single point with band energies (11 atoms, 9 k-points, bands at 8 k-points, cell with vacuum): 13 s on 16 vCPUs (AMD EPYC).", "Together these used 93 vCPU-minutes."]}}